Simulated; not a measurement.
{"formula": "Tl4CdI6", "space_group": "P4/mnc", "property": "relaxed structure and ground state", "method": {"name": "r²SCAN-L", "program": "VASP 6.6.1", "in_general": "The crystal is relaxed with density functional theory in VASP, a plane-wave PAW code, using r²SCAN-L, a meta-GGA functional that takes the density's Laplacian in place of the orbitals' kinetic energy, with spin. DFT starts from a learned potential's guess (PET-MAD or PET-OMat) where that lies near the starting structure, and from the starting structure too where the guess goes far. A few collinear magnetic orders are tried wherever a moment survives, and the relaxation keeps the starting symmetry unless such an order lowers it. All this is at 0 K, for perfectly ordered crystals, without zero-point energy, spin–orbit coupling, a Hubbard U or long-range dispersion forces. VASP gives the energies, forces and stresses, and our own optimiser moves the atoms and the cell, with the stress corrected for the finite cutoff. With moments it converges badly in VASP at these settings. In our tests on 16 small magnets a tenth of its runs failed, and only four crystals had a result after four or more hours on 16 CPUs. Four elements that it doesn't take here converged in it to energies that seem too low by over 0.1 eV per atom, and a compound could do the same.", "caveats": ["Spin–orbit coupling, which is left out, may narrow this gap. In our tests on 202 insulators with thallium, pooled over methods from PBE and r²SCAN to hybrids and G₀W₀, it took 0.15 eV off the gap in the median, and up to 1.0.", "In our tests this functional took one or more elements, which it isn't run on, to energies that seem too low by over 0.1 eV per atom. A compound could do the same."]}, "values": {"volume_Å3_per_atom": 38.99, "density_g_per_cm3": 6.55, "formation_energy_eV_per_atom": -0.755, "band_gap_eV": 2.47, "least_direct_gap_eV": 2.47, "magnetic_order": "none"}, "structure": {"cell": {"a": 9.333, "c": 9.848}, "sites": [["Tl", "8g", 0.1511, 0.6511, 0.25], ["Cd", "2a", 0, 0, 0], ["I", "4e", 0, 0, 0.2908], ["I", "8h", 0.1357, 0.3092, 0]], "relaxed_in": "r²SCAN-L", "starting_structure": "a measured one from the Crystallography Open Database", "before_relaxation": {"space_group": "P4/mnc", "cell": {"a": 9.229, "c": 9.605}, "sites": [["Tl", "8g", 0.1466, 0.6466, 0.25], ["Cd", "2a", 0, 0, 0], ["I", "4e", 0, 0, 0.289], ["I", "8h", 0.1411, 0.3157, 0]]}}, "measured": ["Measured at an unlisted temperature: a = 9.229 Å and c = 9.605 Å (Wang et al., Crystal Growth & Design, 2014; COD 4510234). The relaxed volume is 4.8% larger. In the measured cell, the relaxed fractional coordinates put every atom within 0.08 Å of its measured place."], "notes_on_the_results": {"notes": ["Relaxed Tl₄CdI₆: space group P4/mnc, 22 atoms in the primitive cell, 38.99 Å³ per atom, 6.55 g/cm³", "Neighbours: Tl has 8 I at 3.49 to 4.03 Å and 1 Tl at 3.99 Å. Cd has 6 I (2 at 2.86 and 4 at 3.15 Å) [CdI₆ octahedron, uneven bonds]. I1 has 1 Cd at 2.86 Å and 4 Tl at 3.57 Å. I2 has 1 Cd at 3.15 Å and 6 Tl (2 at 3.49, 2 at 3.66 and 2 at 4.03 Å).", "Formation energy: −0.755 eV per atom, from hcp Tl (space group P6_3/mmc), hcp Cd (space group P6_3/mmc) and solid I₂ (space group Cmce).", "Magnetism: no moments survive from a start with parallel spins.", "Band gap (r²SCAN-L): 2.47 eV, direct, at Γ. Spin–orbit coupling, which is left out, may narrow this gap. In our tests on 202 insulators with thallium, pooled over methods from PBE and r²SCAN to hybrids and G₀W₀, it took 0.15 eV off the gap in the median, and up to 1.0."]}, "run_times": {"this_calculation": ["VASP, r²SCAN-L single point (22 atoms, 8 k-points, spin-polarised, light settings): 21 min on 4 vCPUs (AMD EPYC).", "The learned potential PET-OMat, finite-difference Hessian to precondition DFT's relaxation, 2 runs (22 atoms): 10 to 14 s each on 4 vCPUs.", "VASP, r²SCAN-L relaxation, 2 runs (22 atoms, 3 steps): 24 min (36 k-points) and 26 min (8 k-points) on 16 vCPUs (AMD EPYC).", "VASP, r²SCAN-L single point with band energies (22 atoms, 3×3×3 k-mesh, bands at 57 k-points): 26 min on 16 vCPUs (AMD EPYC).", "Together these used 21 vCPU-hours."]}}